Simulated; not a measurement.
{"step": "Al(CH3CH(CH2)CH3)F2* → AlF2* + CH3CH(CH2)CH3*", "abbreviations": {"CH3CH(CH2)CH3": "isobutyl, C4H9"}, "face": "Al₃Ta(110)", "about": "Part of a network of reactions for the thermal atomic layer deposition of Al3Ta on itself. The slab was cut from the crystal at rev-vdW-DF2's lattice (a = 3.846, c = 8.550 Å), and is 8.1 Å thick, with its lowest 57% of atoms held and Al outermost. In rev-vdW-DF2 it had the lowest surface energy of 23 endings of 9 low-index faces that aren't polar, each in its smallest cell, at chemical potentials midway between those of the film's equilibria with its two neighbouring solids. In rev-vdW-DF2's tests of this slab with Cl, CO and an adatom, a finer k-mesh than the energies' moved an energy of adsorption by up to 0.01 eV (0.7%), a wider cell (where the site was the same) by 0.01 eV (0.6%), and more held layers by 0.04 eV (2.3%), where the percentages are of those energies' mean size.", "method": "Plane-wave PAW DFT in our DFT code. rev-vdW-DF2 made the structures and vibrations, from starts that learned potentials proposed, and r²SCAN+rVV10, optB88-vdW and RPBE are single points on those structures. optB88-vdW is close kin to rev-vdW-DF2, so their agreement shows little, and RPBE has no dispersion, so it binds large fragments too weakly. A star marks what is adsorbed. Each fragment is alone in its cell on a clean face, where a film that grows is crowded and rough. Energies are electronic, with no zero-point energy unless they say so. The slab is Al66Ta18, with its lowest 48 atoms held, in a cell of 1.40 nm² by 27.5 Å, with a dipole correction. Its k-mesh is 2×2 shifted for structures and 3×3 for energies, which are extrapolated from a Gaussian smearing of 0.2 eV. Each energy had a search for lower electronic states. rev-vdW-DF2's also tested for a magnet, and the other methods have spin only where it found one. Wavenumbers are with the slab held still, so by the reduced mass the stretch of a bond to one of its atoms is too low, by up to about half where that atom is much the lighter. Reactants and products are each at their lowest found, and apart, from runs that aren't among those timed here. Free molecules and solids were relaxed in rev-vdW-DF2 too, in cells and meshes of their own, and each method has one cutoff for them and the slab. Atoms count as bonded within 1.22 times the sum of their covalent radii plus 0.1 Å, and hollows of different stacking aren't told apart.", "search": "The learned potential PET-MAD began 18 scans and 40 guesses with the bonds half made, and refined the lowest, which it also tried at 24 other places. Another learned potential climbed from 32 copies of the lowest tops. DFT tried 3 of the lowest paths, and a lower one may exist. Moves between sites and conformers are taken to be faster than the step. One calculator jumped between all these structures, which is the likely cause of any warning on its trajectory's energy.", "known_errors": ["Against 15 barriers of small molecules on Ru, Rh, Ir and NiAl, derived from measurements (three are those of functionals that match molecular beams, one of them RPBE), the mean absolute error was 0.41 eV (46% of the mean size) in rev-vdW-DF2, 0.50 (55%) in r²SCAN+rVV10, 0.35 (39%) in optB88-vdW and 0.16 (18%) in RPBE. On average rev-vdW-DF2 put the 7 from the gas 0.56 eV (77%) too low, the 5 splittings on the surface 0.29 eV (31%) too low and the 3 recombinations 0.28 eV (22%) too high. In rev-vdW-DF2, 29 differences between them of over 0.2 eV (0.87 on average) were 58% off, and 86% had the right sign. So rev-vdW-DF2 missed our pass mark (0.2 eV and 25%, with differences under 50% off and 85% right in sign). RPBE met it. Trends between faces are barely tested. No measured case had a halogen, a precursor or a large ligand, or was on Mo or a silicide.", "In all 26 whole reactions that were checked against tabulated enthalpies (of metal halides, carbonyls and RuO₄), all four methods put the way from the gaseous precursor to the film too far uphill, by a mean 1.6 to 1.9 eV a molecule (47% to 57% of the mean size). Their spread doesn't show this error, and how it's shared among the steps is unknown.", "A random 162 steps were searched again on PET-MAD alone, about three times as hard and from another seed. In rev-vdW-DF2 its top was over 0.1 eV lower (about 14% of a typical barrier) in 24, and that much higher in 11. Only 10 of the lower ones were converged saddles that lead to the products, and those were at most 0.5 eV lower.", "As a test of the program alone, VASP made r²SCAN+rVV10 single points on the same structures for 1099 steps of smaller fragments without spin. Its barriers differed from our DFT code's by a mean 0.004 eV (0.6% of their mean size), and by at most 0.03."], "outcome": "The top is a saddle that was converged on DFT's forces, with a negative curvature along its mode. DFT relaxations from its two sides gave the structures before and after it. Those could stop at 0.05 eV/Å, so either may be a shelf and no true minimum.", "reaction_energy_eV": {"rev-vdW-DF2": 0.84, "r²SCAN+rVV10": 1.0, "optB88-vdW": 0.86, "RPBE": 0.7, "range": "0.30 eV, 35% of their mean size (0.16 eV without RPBE)", "signs": "agree"}, "in_rev-vdW-DF2": {"apart": {"Al(CH3CH(CH2)CH3)F2*": "Al to 2 Al and 1 Ta; F to 1 Al (×2)", "AlF2*": "Al to 4 Al and 1 Ta; F to 1 Al", "CH3CH(CH2)CH3*": "C to 1 Al"}, "along_the_path": {"before": {"eV_against_the_top_on_the_structures_mesh": -0.26, "parting_Al1–C2_Å": 2.39, "bonded": "Al to 3 Al and 1 Ta; C to 1 Al; F to 1 Al"}, "top": {"eV_against_the_top_on_the_structures_mesh": 0.0, "parting_Al1–C2_Å": 2.95, "bonded": "Al to 3 Al and 1 Ta; C to 1 Al; F to 1 Al"}, "after": {"eV_against_the_top_on_the_structures_mesh": -0.03, "parting_Al1–C2_Å": 3.23, "bonded": "Al to 2 Al and 1 Ta; C to 1 Al; F to 1 Al"}}, "at_the_top": {"bonds_to_the_slab_Å": {"Al1–Ta(s)": [2.61], "Al1–Al(s)": [2.71, 2.72, 3.08], "C2–Al(s)": [2.07], "F15–Al(s)": [2.0]}, "own_bonds_Å": {"C2–C5": 1.54, "C5–C7": 1.53, "C5–C11": 1.53, "Al1–F15": 1.8, "Al1–F16": 1.72}, "bader_charge_e": -1.18, "bader_charges_e": {"Al1": 1.45, "C2": -0.6, "C5": 0.09, "C7": 0.01, "C11": 0.01, "F15": -0.96, "F16": -0.9}, "work_function_eV": {"clean": 4.01, "with_it": 4.08}, "d_band_centre_of_the_bonded_atoms_when_clean_eV": 0.47, "largest_move_of_a_slab_atom_Å": 0.31, "wavenumbers_cm-1": "43i 44 63 78 101 114 132 160 169 208 232 242 261 294 353 362 386 503 538 598 691 789 898 930 941 989 1021 1142 1158 1184 1291 1310 1342 1345 1365 1430 1434 1445 1453 2713 2875 2883 2902 2919 2975 2982 2990 3013", "structure_Å": "Al1 0.00 0.00 1.32; C2 2.19 1.71 2.32; H3 3.13 1.13 2.38; H4 1.43 0.96 2.68; C5 2.20 2.84 3.36; H6 2.20 2.38 4.37; C7 0.97 3.74 3.26; H8 0.98 4.52 4.03; H9 0.93 4.24 2.27; H10 0.04 3.16 3.38; C11 3.49 3.67 3.25; H12 3.54 4.18 2.28; H13 3.53 4.44 4.04; H14 4.39 3.04 3.35; F15 -0.58 -1.58 1.95; F16 -0.92 1.13 2.23; Ta(s) 0.56 -0.01 -1.23; Al(s) -0.84 2.20 -0.04; Al(s) -0.84 -2.25 0.08; Al(s) 1.97 2.14 0.31"}}, "notes": ["No barrier was sought between the gas and its adsorbed state."], "run_times": ["a search for a fragment's poses with the learned potential PET-MAD (100 atoms): 1,039 s on 16 vCPUs (AMD EPYC).", "a search for a step's saddles with the learned potential PET-MAD (100 atoms): 1,412 s on 16 vCPUs (AMD EPYC).", "rev-vdW-DF2 search for a saddle and its ends in our DFT code, with the learned potential PET-MAD choosing the steps (100 atoms): 5,750 s on 16 vCPUs (Intel Xeon).", "rev-vdW-DF2 relaxation of a slab in our DFT code (84 atoms): 35 s on 16 vCPUs (AMD EPYC).", "rev-vdW-DF2 single point on a slab in our DFT code, with a search for lower electronic states, 3 runs (84 to 100 atoms): 17 to 425 s each on 16 vCPUs (AMD EPYC, Intel Xeon).", "r²SCAN+rVV10 single point on a slab in our DFT code, with a search for lower electronic states, 2 runs (84 to 100 atoms): 101 to 138 s each on 16 vCPUs (AMD EPYC).", "optB88-vdW single point on a slab in our DFT code, with a search for lower electronic states, 2 runs (84 to 100 atoms): 38 to 273 s each on 16 vCPUs (AMD EPYC, Intel Xeon).", "RPBE single point on a slab in our DFT code, with a search for lower electronic states, 2 runs (84 to 100 atoms): 43 to 60 s each on 16 vCPUs (AMD EPYC).", "searches for saddles and their ends with a learned potential, and not DFT (100 atoms): 48 s on one shared H100.", "rev-vdW-DF2 force constants of an adsorbate by finite differences in our DFT code, 3 runs (100 atoms): 766 to 1,868 s each on 16 vCPUs (AMD EPYC, Intel Xeon)."]}